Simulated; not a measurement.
{"formula": "CuAuGa2", "space_group": "Imm2", "property": "optical response and colour of a metal", "method": {"name": "r²SCAN", "program": "dft", "known_error": "In our tests on 21 metals, its reflectance near 633 nm missed the measured one by 4 percentage points in the median, but by 19 to 28 in copper, TiN and AuAl₂, and in an earlier test by 38 in VN."}, "notes": ["The spectrum is that of independent particles, without local fields or spin–orbit coupling. The free electrons' damping isn't calculated, but taken as 0.1 eV. The transitions between bands are smeared by 0.1 eV, and their lifetimes, which would smooth peaks and dips, are left out.", "A reflectance is a flat surface's at normal incidence, and the colour is that of its mirror reflection in daylight. They and ε are means over polarisations. The film is free-standing and has that mean ε, and the sunlight is AM1.5G. The sphere is far smaller than the wavelength, and a value for a range is a mean over photon energy. The dip is the lowest clear local minimum from 390 to 750 nm, and its place is only rough.", "r²SCAN puts the filled d bands of Cu and Au too high, so any transitions from them begin too low, in a true metal by some tenths of an eV.", "The lowest plasmon is taken as the first energy at which ε₁ rises through zero with an ε₂ under 2, or under 5 if that zero is sharp. The strongest peak of energy loss can lie far higher. Over 8 eV ε₁ often grazes zero, so the plasmon can be many eV wide, and another zero could have counted. Its energy hasn't been tested against measurement."], "values": {"unscreened_plasma_energy_of_free_electrons_eV": 5.98, "least_unscreened_plasma_energy_over_polarisations_eV": 5.49, "polarisation_of_plasmon_and_onset": "along b", "lowest_plasmon_eV": 13.95, "interband_onset_eV": null, "reflectance_percent": {"450 nm": 70, "550 nm": 67, "633 nm": 65, "650 nm": 65}, "permittivity_at_633_nm": {"ε1": -9.0, "ε2": 34}, "dip_in_reflectance": {"wavelength_nm": 670, "reflectance_percent": 65}, "interband_ε2": {"0.5 eV": 15, "0.75 eV": 19, "1 eV": 24, "1.25 eV": 67, "1.5 eV": 54, "2 eV": 33, "3 eV": 15, "5 eV": 5.6}, "plasmonic_quality_−ε1/ε2_at_633_nm": 0.26, "colour_CIELAB": {"L*": 86, "a*": -1, "b*": -3, "C*": 3}, "sunlight_absorbed_by_an_opaque_piece_percent": 32, "daylight_through_a_10_nm_film_percent": 12, "width_of_hyperbolic_range_eV": 0.0, "absorption_of_a_small_sphere_in_water_um2_per_um3": {"400 to 700 nm": 9.0, "700 to 1350 nm": 3.1}, "mean_interband_ε2_from_800_to_2500_nm": 38}, "structure": {"cell": {"a": 3.121, "b": 6.505, "c": 6.32}, "sites": [["Cu", "2a", 0, 0, 0], ["Au", "2b", 0, 0.5, 0.1358], ["Ga", "4d", 0, 0.3064, 0.756]], "relaxed_in": "r²SCAN", "starting_structure": "a calculated one from the Alexandria database"}, "ground_state": {"method": "r²SCAN", "program": "dft", "energy_above_hull_meV_per_atom": 111, "magnetic_order": "none"}, "notes_on_the_results": {"notes": ["The free electrons' plasma energy is 5.98 eV (5.5 along a, 6.2 along b and 6.2 along c). The plasmon is given for light polarised along b, where the crystal conducts best. That polarisation's ε₁ first rises through zero at 0.82 eV, but with an ε₂ of 42 that is too damped to count as a plasmon. The lowest zero that is sharp, or has little loss, is the plasmon at 13.95 eV.", "Up to 8 eV, the mean ε₂ of the transitions between bands has a local peak of 72 at 1.3 eV. For light polarised along b, the ε₂ of the transitions between bands is already over 1 at 0.3 eV, the lowest energy that is looked at, so no onset is given. A clear window, in which it stays under 1 just above the plasmon, is looked for only where the plasmon lies under 5 eV.", "At 633 nm, by axis, ε is −1.4 + 40i along a, −26 + 41i along b and 0.45 + 22i along c. Depending on the polarisation, it reflects 65% along a, 76% along b and 55% along c, a contrast of 21 points.", "The absorption of a small sphere of it in water has no strong, clear peak between 0.5 and 5 eV, but rises to 95 μm² per μm³ by 5 eV. The sphere's plasmon needs ε₁ near −3.5 and a small ε₂.", "From 1.74 eV to 2.35 eV, ε₁ is negative for one polarisation and positive for another, and that is the widest of several such stretches. But to count as hyperbolic it has to be larger in size than ε₂ in both, and no such range is 0.05 eV wide. Within that stretch it comes nearest at 2.16 eV, where ε is −9.0 + 36i along a, −26 + 32i along b and 4.7 + 24i along c."]}, "run_times": {"this_property": ["r²SCAN single point with independent-particle optics (4 atoms, 1,029 k-points, 53 bands, k·p interpolation between the k-points): 1.7 min on 4 vCPUs (Intel Xeon)."]}}